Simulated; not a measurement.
{"formula": "KNaMnSe3", "space_group": "P-1", "property": "relaxed structure and formation energy", "method": {"name": "r²SCAN+rVV10", "program": "dft"}, "notes": ["A learned potential took the relaxation's first steps, and DFT finished it. No distortion of lower symmetry was looked for, except any that an order of spins or orbitals brings, so the crystal may be unstable against one.", "The hull is built from a list of measured and predicted phases of these elements, in the same method. Most of those were relaxed by a learned potential and then loosely by DFT, which in a few left the potential's cell as it was.", "In our tests the cohesive energies of 22 transition metals missed by 0.4 eV per atom on average, and a compound carries its elements' errors in proportion.", "The states at the Fermi level are averaged over about 0.1 eV.", "A label such as Se1 counts that element's sites, in the structure's order.", "Our list of phases has no other structure of this formula, so none was compared.", "Without a U, r²SCAN+rVV10 can turn an insulating sulfide or selenide with moments into a metal, as r²SCAN did GaV₄S₈ in our tests, though most such metals had no gap in HSE06 either.", "r²SCAN+rVV10 can give a metal moments that are too large, or that the real one lacks, and can choose the wrong order."], "values": {"formation_energy_eV_per_atom": -0.983, "energy_above_hull_meV_per_atom": 74, "cohesive_energy_eV_per_atom": 3.25, "band_gap_eV": 0.0, "states_at_fermi_level_per_eV_per_atom": 0.22, "unenhanced_sommerfeld_coefficient_mJ_per_K2_per_mol_of_atoms": 0.51, "density_g_per_cm3": 3.82, "volume_Å3_per_atom": 25.66, "magnetic_order": "ferromagnetic", "kind_of_order_is_decided_in_this_method": true, "net_moment_μB_per_formula_unit": 3.0, "dimensions_of_bonding": 3, "is_polar": false, "nearest_neighbours_Å": {"Mn–Se": 2.42, "Na–Se": 2.86, "K–Se": 3.28}, "neighbours": {"K": "7 Se at 3.28 to 3.63 Å", "Na": "6 Se at 2.86 to 3.11 Å", "Mn": "5 Se at 2.42 to 2.47 Å [MnSe₅ trigonal bipyramid]", "Se1": "2 Mn at 2.42 and 2.45 Å (97° apart), 2 Na at 2.98 and 3.07 Å and 1 K at 3.44 Å", "Se2": "1 Mn at 2.42 Å, 2 Na at 2.86 and 3.11 Å and 4 K at 3.30 to 3.63 Å", "Se3": "2 Mn at 2.44 and 2.47 Å (90° apart), 2 Na at 2.88 and 2.94 Å and 2 K at 3.28 and 3.38 Å"}, "shortest_distances_of_other_pairs_Å": {"Mn–Mn": 3.48, "Na–Mn": 3.53, "K–Na": 3.8, "K–K": 3.9, "Na–Na": 3.9, "K–Mn": 3.94}, "lowest_mixture_of_other_formulas": [{"formula": "K2Se3", "space_group": "Cmc2_1", "share_of_atoms": 0.333, "formation_energy_eV_per_atom": -0.957, "structure_is_from": "the Materials Project"}, {"formula": "NaMnSe2", "space_group": "R-3m", "share_of_atoms": 0.267, "formation_energy_eV_per_atom": -1.008, "structure_is_by_analogy": true}, {"formula": "Na2MnSe2", "space_group": "Ibam", "share_of_atoms": 0.25, "formation_energy_eV_per_atom": -1.172, "structure_is_by_analogy": true}, {"formula": "K2Mn3Se4", "space_group": "Ibam", "share_of_atoms": 0.15, "formation_energy_eV_per_atom": -1.179, "structure_is_by_analogy": true}], "energy_above_that_mixture_meV_per_atom": 74}, "structure": {"cell": {"a": 6.497, "b": 6.835, "c": 7.666, "alpha": 70.32, "beta": 80.93, "gamma": 74.46}, "sites": [["K", "2i", 0.2245, 0.1905, 0.0332], ["Na", "2i", 0.3225, 0.5243, 0.3077], ["Mn", "2i", 0.2561, 0.939, 0.5992], ["Se", "2i", 0.0113, 0.7489, 0.5477], ["Se", "2i", 0.3032, 0.7041, 0.9133], ["Se", "2i", 0.472, 0.1728, 0.6289]], "relaxed_in": "r²SCAN+rVV10", "before_relaxation": {"source": "a calculated one, made by putting other elements into a structure from the Materials Project or the Crystallography Open Database and relaxing it with the learned potential PET-OMat", "space_group": "C2/c", "cell": {"a": 7.105, "b": 14.415, "c": 6.647, "beta": 103.43}, "sites": [["K", "4e", 0, 0.2419, 0.25], ["Na", "4e", 0, 0.5865, 0.25], ["Mn", "4e", 0, 0.9476, 0.25], ["Se", "4e", 0, 0.7846, 0.25], ["Se", "8f", 0.2162, 0.0423, 0.5066]]}}, "notes_on_the_results": {"notes": ["The crystal's relaxation began in space group C2/c with 12 atoms in the primitive cell, and didn't keep that symmetry.", "Through its 6 Se, Na shares edges with 3 Na and 3 Mn, and corners with 4 Mn. Through its 5 Se, Mn shares edges with 3 Na and 2 Mn, and corners with 4 Na. That count leaves out K.", "The formation energy is relative to bcc K, bcc Na, antiferromagnetic δ-Mn (lower in r²SCAN+rVV10 than its usual form) and trigonal Se.", "It has no gap, as the valence and conduction bands overlap, by at least 0.22 eV."], "on_the_method": {"known_error": "On compounds with a large volume per atom in our tests, it missed measured formation enthalpies by 0.06 eV per atom and volumes by 1.7% on average. Its competing phases and elements may have used any of our builds. Put on one zero, their energies agreed within 0.13 meV per atom in nine of ten, but about one magnetic run in fifty ended in another state."}}, "run_times": {"relaxation_and_ground_state": ["The learned potential PET-OMat, first guess at the structure, which DFT may not use (12 atoms): 8 s on 4 vCPUs (AMD EPYC).", "r²SCAN+rVV10 single point (12 atoms, 32 k-points, spin-polarised): 20 s on 4 vCPUs (AMD EPYC).", "r²SCAN+rVV10 single point, 30 runs (spin-polarised): from 11 s (12 atoms, 160 k-points, light settings) to 5.3 min (48 atoms, 96 k-points) on 16 vCPUs, summing to 27 min.", "r²SCAN+rVV10 relaxation, 5 runs (spin-polarised): from 21 s (12 atoms, 135 k-points, 7 steps) to 2.0 min (24 atoms, 80 k-points, 12 steps) on 16 vCPUs, summing to 5.0 min.", "r²SCAN+rVV10 single point with band energies, 4 runs (12 atoms, 324 k-points, spin-polarised): from 39 s (bands at 22 k-points) to 1.8 min (bands at 384 k-points) on 16 vCPUs, summing to 4.5 min.", "Together these used 9.7 vCPU-hours."]}}